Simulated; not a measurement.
{"formula": "NaCaSiO3(OH)", "space_group": "P2_1", "property": "point defect", "of": {"defect": "H vacancy"}, "method": {"name": "r²SCAN supercell at one k-point, searched from several starting structures in PBEsol, corrected for its size, and set against HSE06's band edges", "program": "VASP 6.6.1, with our DFT code for the band edges and the permittivity, and pydefect 0.10.1 for the correction"}, "notes": ["Charges from +1 to −1 were calculated, in a supercell of 96 atoms whose images lie 9.8 Å apart. There, at one mean-value k-point, away from Γ, VASP relaxed five defect structures with PBEsol, and then, with r²SCAN, the best at each charge that the defect held. A relaxation stops, often at its first step in the second functional, once it is predicted to gain under 4 meV more in the first or 8 meV in the second, and that gain is counted. One that runs out of steps may have up to 50 meV left. The size correction (after Kumagai and Oba) uses a static permittivity of 6.8 to 12.1 by axis.", "The remaining notes are on the crystal's structure and ground state.", "The gap in r²SCAN is typically 20 to 30% too narrow, by our tests."], "structure": {"cell": {"a": 5.4, "b": 7.033, "c": 5.453, "beta": 116.46}, "sites": [["Na", "2a", 0.1376, 0, 0.2572], ["Ca", "2a", 0.504, 0.2516, -0.007], ["H", "2a", 0.4603, 0.268, 0.4639], ["Si", "2a", 0.1566, 0.5116, 0.3737], ["O", "2a", 0.1755, 0.0024, 0.802], ["O", "2a", 0.2651, 0.5047, 0.7032], ["O", "2a", 0.2885, 0.6928, 0.2884], ["O", "2a", 0.2888, 0.315, 0.2948]], "relaxed_in": "r²SCAN", "starting_structure": "a measured one from the Crystallography Open Database"}, "values": {"host_band_gap_eV": 6.29, "stable_charges": [1, 0, -1], "transition_levels": [{"charges": "+1/0", "above_valence_band_eV": 0.9, "below_conduction_band_eV": 5.39}, {"charges": "0/-1", "above_valence_band_eV": 1.54, "below_conduction_band_eV": 4.75}], "formation_energy_with_fermi_level_at_valence_band_top_eV": {"+1": 0.58, "0": 1.48, "-1": 3.03}, "formation_energy_with_fermi_level_in_mid_gap_eV": -0.12, "growth_for_these_energies": {"favours_the_defect": "most", "chemical_potentials_from_elements_at_0_K_eV": {"H": -1.16}, "in_equilibrium_with": ["O₂ gas at 1000 K and 1 bar", "solid Na₂SiO₃ from the Materials Project", "solid Ca₂SiO₄ from the Materials Project"]}, "opposite_growth": {"chemical_potentials_from_elements_at_0_K_eV": {"H": -0.71}, "in_equilibrium_with": ["H₂ gas at 1000 K and 1 bar"], "adds_to_formation_energy_eV": 0.45}, "unpaired_electrons": {"+1": 0, "0": 1, "-1": 0}, "capture_of_a_carrier": {"charge_before": 0, "captures": "electron", "zero_phonon_line_eV": 4.75, "relaxation_energy_eV": 1.45, "mean_phonon_energy_meV": 71, "huang_rhys_factor": 20.5, "classical_barrier_to_nonradiative_capture_eV": 1.88, "emission_peak_if_radiative_eV": 3.3, "emission_width_at_300_K_eV": 0.81}}, "ground_state": {"method": "r²SCAN", "program": "our DFT code", "energy_above_hull_meV_per_atom": 0, "magnetic_order": "none"}, "notes_on_the_results": {"notes": ["Aligned by the mean electrostatic potential, HSE06's valence-band top lies 0.78 eV below r²SCAN's, and its conduction-band bottom 0.26 eV above r²SCAN's, whose gap is 5.25 eV with the supercell's settings. Unless it is said below, a deep level stays put while those edges move, so its depth changes by that edge's shift.", "At a charge of −1, its nearest O (at first 1.03 Å away) moves about 0.3 Å outwards. At a charge of 0, with one unpaired electron and 77% of the atoms' spin on two O, its nearest O (at first 1.03 Å away) moves about 0.05 Å outwards. At a charge of +1, its nearest O (at first 1.03 Å away) moves about 0.45 Å inwards, and two O have formed a bond of 1.53 Å.", "At a charge of 0 the defect can capture an electron from the conduction-band bottom, which frees 4.75 eV. The atoms then move, by 3.7 amu^½ Å in mass-weighted distance, and give 1.45 eV to phonons, so the emission peaks at 3.30 eV. Of that relaxation, 0.51 eV is the correction for the cell's size, mostly for the ions' polarisation beyond it. The motion and its forces are only those within the cell. By the forces that set off that motion, the phonons' mean energy is 71 meV, and so the Huang–Rhys factor is 20. That makes the band 0.75 eV wide at half its height in the cold, and 0.81 eV at 300 K. The two states' parabolas cross 1.9 eV up, which is the classical barrier to capture without light. Any error in HSE06's gap passes into these energies. Stiff modes rule the phonons' mean energy, so the Huang–Rhys factor is a lower bound. In our tests in GaN, this method's emission peaks were 0.15 to 0.9 eV too low.", "H₂ and O₂ are taken as no richer than at 1000 K and 1 bar, and all else is at 0 K. With the Fermi level less than 3.27 eV below the conduction-band bottom its energy is below zero, so it would form until it had pushed the Fermi level back.", "By this method, the last hole at a charge of +1 is bound hardly more deeply, if at all, than one that traps itself in the perfect crystal, which gains 1.17 eV with its self-interaction avoided. So it may belong or pass to the host, and that charge may not be stable. HSE06 often makes so wide a gap too narrow, by a few tenths of an eV or, in the widest, by over 2 eV, so levels may lie further from one edge or both than is given, and one just inside the true gap may be missed. The edges' error also passes into the formation energies of charged states, and of those with a shallow or localised carrier."], "on_the_method": {"known_error": "This sort of defect wasn't checked systematically, but donors' levels deeper than 0.1 eV were 0.4 eV from measured ones on average, and anion vacancies' 0.6 eV; formation energies were 0.5 eV off for Schottky and Frenkel pairs, nearly all in halides, and a like calculation of neutral oxygen vacancies was 0.8 eV off."}}, "run_times": {"this_property": ["Our DFT code, r²SCAN single point (16 atoms, 48 k-points): 11 s on 4 vCPUs (Intel Xeon Platinum 8488C).", "Our DFT code, HSE06 single point with band energies (16 atoms, 32 k-points, bands at 1 k-point): 38 s on 16 vCPUs (AMD EPYC).", "Our DFT code, r²SCAN single point with band energies (16 atoms, 96 k-points, bands at 4 k-points): 22 s on 4 vCPUs (AMD EPYC).", "Our DFT code, r²SCAN DFPT Γ-point phonons, permittivity and Born charges with their ground state (16 atoms, 48 k-points, further k-points of its own for the field's response): 29 s on 16 vCPUs (AMD EPYC).", "pydefect, finite-size charge corrections, 6 runs: 2 to 3 s each on 4 vCPUs (AMD EPYC), summing to 14 s.", "Its runs, timed or not, include those on the perfect crystal, and any on an element, but not those behind its hull of competing phases."]}}